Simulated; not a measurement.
{"formula": "Bi2Cu2ScO4Se2", "space_group": "I4/mmm", "property": "magnetic ground state among collinear orders", "method": {"name": "r²SCAN+rVV10", "program": "dft", "known_error": "On oxides and halides that come out as metals without a U in our tests, it told rightly whether a magnet has a net moment or is an antiferromagnet in 25 of 44, and gave moments to 32 of 38 that have no magnetic order. Its competing phases and elements may have used any of our builds. Put on one zero, their energies agreed within 0.13 meV per atom in nine of ten, but about one magnetic run in fifty ended in another state."}, "notes": ["The values leave out spin–orbit coupling.", "r²SCAN binds monovalent Cu in oxides too weakly against divalent Cu and the metal, by about 0.1 eV for each Cu atom in our test against measurement. So it makes Cu₂O unstable against CuO and Cu, though the real one is stable."], "structure": {"cell": {"a": 3.767, "c": 24.535}, "sites": [["Bi", "4e", 0, 0, 0.4014], ["Cu", "4d", 0, 0.5, 0.25], ["Sc", "2a", 0, 0, 0], ["O", "8g", 0, 0.5, 0.0517], ["Se", "4e", 0, 0, 0.1873]], "relaxed_in": "r²SCAN+rVV10", "starting_structure": "a calculated one from the Alexandria database"}, "values": {"magnetic_order": "none", "kind_of_order_is_decided_in_this_method": true, "net_moment_μB_per_formula_unit": 0.0}, "ground_state": {"method": "r²SCAN+rVV10", "program": "dft", "energy_above_hull_meV_per_atom": 8}, "notes_on_the_results": {"notes": ["No lower state came from starting with parallel or opposed spins.", "The ground state's Fermi level lies about 0.3 eV below a gap of about 0.9 eV, with 1 hole between them for every 11 atoms."]}}